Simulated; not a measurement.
{"step": "H2* → 2 H*", "face": "Mo₃Si(110)", "about": "Part of a network of reactions for the thermal atomic layer deposition of Mo3Si on itself. The slab was cut from the crystal at rev-vdW-DF2's lattice (a = 4.891 Å), and is 6.7 Å thick, with its lowest 44% of atoms held and Si outermost. In rev-vdW-DF2 it had the lowest surface energy of 15 endings of 5 low-index faces that aren't polar, each in its smallest cell, at chemical potentials midway between those of the film's equilibria with its two neighbouring solids. In rev-vdW-DF2's tests of this slab with Cl, CO and an adatom, a finer k-mesh than the energies' moved an energy of adsorption by up to 0.008 eV (0.5%), a wider cell (where the site was the same) by 0.005 eV (0.3%), and more held layers by 0.05 eV (3.1%), where the percentages are of those energies' mean size.", "method": "Plane-wave PAW DFT in our DFT code. rev-vdW-DF2 made the structures and vibrations, from starts that learned potentials proposed, and r²SCAN+rVV10, optB88-vdW and RPBE are single points on those structures. optB88-vdW is close kin to rev-vdW-DF2, so their agreement shows little, and RPBE has no dispersion, so it binds large fragments too weakly. A star marks what is adsorbed. Each fragment is alone in its cell on a clean face, where a film that grows is crowded and rough. Energies are electronic, with no zero-point energy unless they say so. The slab is Mo48Si24, with its lowest 32 atoms held, in a cell of 1.35 nm² by 22.5 Å, with a dipole correction. Its k-mesh is 2×2 shifted for structures and 3×3 shifted for energies, which are extrapolated from a Gaussian smearing of 0.2 eV. Each energy had a search for lower electronic states. rev-vdW-DF2's also tested for a magnet, and the other methods have spin only where it found one. Wavenumbers are with the slab held still, so by the reduced mass the stretch of a bond to one of its atoms is too low, by up to about half where that atom is much the lighter. Reactants and products are each at their lowest found, and apart, from runs that aren't among those timed here. For a metal complex that any cycle doses, a whole silane, H2, O2, O3 and N2O, that is only among the forms in which it lands from the gas. Free molecules and solids were relaxed in rev-vdW-DF2 too, in cells and meshes of their own, and each method has one cutoff for them and the slab. Atoms count as bonded within 1.22 times the sum of their covalent radii plus 0.1 Å, and hollows of different stacking aren't told apart.", "search": "The learned potential PET-MAD began 18 scans and 40 guesses with the bonds half made, and refined the lowest, which it also tried at 24 other places. Another learned potential climbed from 32 copies of the lowest tops. DFT tried 1 of the lowest paths, and a lower one may exist. Moves between sites and conformers are taken to be faster than the step. One calculator jumped between all these structures, which is the likely cause of any warning on its trajectory's energy.", "known_errors": ["Against 15 barriers of small molecules on Ru, Rh, Ir and NiAl, derived from measurements (three are those of functionals that match molecular beams, one of them RPBE), the mean absolute error was 0.41 eV (46% of the mean size) in rev-vdW-DF2, 0.50 (55%) in r²SCAN+rVV10, 0.35 (39%) in optB88-vdW and 0.16 (18%) in RPBE. On average rev-vdW-DF2 put the 7 from the gas 0.56 eV (77%) too low, the 5 splittings on the surface 0.29 eV (31%) too low and the 3 recombinations 0.28 eV (22%) too high. In rev-vdW-DF2, 29 differences between them of over 0.2 eV (0.87 on average) were 58% off, and 86% had the right sign. So rev-vdW-DF2 missed our pass mark (0.2 eV and 25%, with differences under 50% off and 85% right in sign). RPBE met it. Trends between faces are barely tested. No measured case had a halogen, a precursor or a large ligand, or was on Mo or a silicide.", "A random 162 steps were searched again on PET-MAD alone, about three times as hard and from another seed. In rev-vdW-DF2 its top was over 0.1 eV lower (about 14% of a typical barrier) in 24, and that much higher in 11. Only 10 of the lower ones were converged saddles that lead to the products, and those were at most 0.5 eV lower.", "As a test of the program alone, VASP made r²SCAN+rVV10 single points on the same structures for 1099 steps of smaller fragments without spin. Its barriers differed from our DFT code's by a mean 0.004 eV (0.6% of their mean size), and by at most 0.03."], "outcome": "The top is a saddle that was converged on DFT's forces, with a negative curvature along its mode. DFT relaxations from its two sides gave the structures before and after it. Those could stop at 0.05 eV/Å, so either may be a shelf and no true minimum.", "top_above_the_reactants_eV": {"rev-vdW-DF2": 0.24, "r²SCAN+rVV10": 0.26, "optB88-vdW": 0.25, "RPBE": 0.25, "range": "0.02 eV, 8% of their mean size (0.02 eV without RPBE)"}, "top_above_the_free_molecule_eV": {"rev-vdW-DF2": -0.14, "r²SCAN+rVV10": -0.19, "optB88-vdW": -0.07, "RPBE": 0.09, "range": "0.28 eV, 229% of their mean size (0.12 eV without RPBE)", "signs": "differ, but only by RPBE's"}, "reaction_energy_eV": {"rev-vdW-DF2": 0.2, "r²SCAN+rVV10": 0.16, "optB88-vdW": 0.27, "RPBE": 0.3, "range": "0.14 eV, 60% of their mean size (0.11 eV without RPBE)", "signs": "agree"}, "rates": {"about": "By transition-state theory, at kT/h over the highest in free energy of the top and the two sides, with no tunnelling, diffusion or count of equivalent paths. Where two fragments meet, a constant is per site, and is to be multiplied by both coverages. The adsorbate's atoms vibrate harmonically on a rigid slab, with imaginary modes and those under 50 cm⁻¹ raised to that, which understates the entropy of what is loosely bound.", "°C": [200, 300, 400], "forward": {"rev-vdW-DF2_zero_point_change_to_the_top_eV": -0.1, "rev-vdW-DF2_prefactor_over_the_top_at_300_°C_per_s": "6.4e+12", "log10_rate_constant_per_s": {"rev-vdW-DF2": [10.7, 11.1, 11.3], "r²SCAN+rVV10": [11.1, 11.4, 11.6], "optB88-vdW": [9.9, 10.4, 10.7], "RPBE": [9.7, 10.2, 10.6], "range": [1.4, 1.2, 1.0], "range_without_RPBE": [1.2, 1.0, 0.9]}}, "backward": {"rev-vdW-DF2_zero_point_change_to_the_top_eV": -0.08, "rev-vdW-DF2_prefactor_over_the_top_at_300_°C_per_s": "1.9e+13", "log10_rate_constant_per_s": {"rev-vdW-DF2": [13.0, 13.1, 13.1], "r²SCAN+rVV10": [13.0, 13.1, 13.1], "optB88-vdW": [13.0, 13.1, 13.1], "RPBE": [13.0, 13.1, 13.1], "range": [0.0, 0.0, 0.0], "range_without_RPBE": [0.0, 0.0, 0.0]}}, "from_the_gas": {"about": "Of an ideal gas that is trapped at every collision, and then either leaves or takes this step, on 15 sites a nm².", "collisions_per_site_and_s_at_10_Pa": [57000.0, 52000.0, 48000.0], "log10_chance_per_collision": {"rev-vdW-DF2": [-1.0, -1.1, -1.2], "r²SCAN+rVV10": [-0.2, -0.4, -0.6], "optB88-vdW": [-2.3, -2.3, -2.2], "RPBE": [-4.3, -3.9, -3.6], "range": [4.1, 3.5, 3.0], "range_without_RPBE": [2.1, 1.9, 1.6]}}}, "in_rev-vdW-DF2": {"apart": {"H2*": "H to 1 Mo (×2)", "H*": "H to 3 Mo"}, "along_the_path": {"before": {"eV_against_the_top_on_the_structures_mesh": -0.24, "parting_H1–H2_Å": 0.84, "bonded": "H to 1 Mo (×2)"}, "top": {"eV_against_the_top_on_the_structures_mesh": 0.0, "parting_H1–H2_Å": 1.39, "bonded": "H to 1 Mo; H to 1 Mo and 1 Si"}, "after": {"eV_against_the_top_on_the_structures_mesh": -0.01, "parting_H1–H2_Å": 1.62, "bonded": "H to 1 Mo; H to 1 Mo and 1 Si"}}, "at_the_top": {"bonds_to_the_slab_Å": {"H1–Mo(s)": [1.74], "H2–Si(s)": [1.78], "H2–Mo(s)": [1.82]}, "bader_charge_e": -0.54, "bader_charges_e": {"H1": -0.22, "H2": -0.32}, "work_function_eV": {"clean": 4.7, "with_it": 4.72}, "d_band_centre_of_the_bonded_atoms_when_clean_eV": -0.28, "largest_move_of_a_slab_atom_Å": 0.19, "wavenumbers_cm-1": "486i 407 505 706 1480 1756", "structure_Å": "H1 0.00 0.00 1.31; H2 1.32 -0.32 1.03; Mo(s) 0.25 -0.04 -0.42; Si(s) 2.63 -0.96 -0.01"}}, "notes": ["In RPBE the top lies below the reactants or the products, so the barrier is only the rise to the higher of those."], "run_times": ["a search for a fragment's poses with the learned potential PET-MAD (74 atoms): 199 s on 16 vCPUs (AMD EPYC).", "a search for a step's saddles with the learned potential PET-MAD (74 atoms): 766 s on 16 vCPUs (AMD EPYC).", "rev-vdW-DF2 search for a saddle and its ends in our DFT code, with the learned potential PET-MAD choosing the steps (74 atoms): 303 s on 16 vCPUs (AMD EPYC).", "rev-vdW-DF2 relaxation of a slab in our DFT code (72 atoms): 31 s on 16 vCPUs (AMD EPYC).", "rev-vdW-DF2 single point on a slab in our DFT code, with a search for lower electronic states, 3 runs (72 to 74 atoms): 19 to 364 s each on 16 vCPUs (AMD EPYC).", "r²SCAN+rVV10 single point on a slab in our DFT code, with a search for lower electronic states, 2 runs (72 to 74 atoms): 95 to 139 s each on 16 vCPUs (AMD EPYC).", "optB88-vdW single point on a slab in our DFT code, with a search for lower electronic states, 2 runs (72 to 74 atoms): 30 to 58 s each on 16 vCPUs (AMD EPYC).", "RPBE single point on a slab in our DFT code, with a search for lower electronic states, 2 runs (72 to 74 atoms): 39 to 41 s each on 16 vCPUs (AMD EPYC).", "searches for saddles and their ends with a learned potential, and not DFT (74 atoms): 11 s on one shared H100.", "rev-vdW-DF2 force constants of an adsorbate by finite differences in our DFT code (74 atoms): 165 s on 16 vCPUs (AMD EPYC)."]}